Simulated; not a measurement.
{"formula": "K2CdPdO4", "space_group": "P2/m", "property": "band gap", "method": {"name": "HSE06, without phonons or spin–orbit coupling, but for the values that name the coupling", "program": "dft", "known_error": "We have no test on such crystals, and in our tests on nine compounds of Pd, Pt or Ir without moments, none an oxide, fluoride or chloride, HSE06 missed the measured gap by 0.3 eV on average, either way."}, "notes": ["Coordinates of k are in the reciprocal axes of the conventional cell."], "values": {"band_gap_eV": 1.61, "gap_type": "indirect", "valence_top_at": "zone-boundary point k = (0, 0, 0.5)", "conduction_bottom_at": "zone-boundary point k = (0, 0.5, 0)", "least_direct_gap_eV": 2.09, "least_direct_gap_at": "zone-boundary point k = (0.5, 0.5, 0)", "band_gap_with_spin_orbit_eV": 1.61}, "structure": {"cell": {"a": 5.854, "b": 3.231, "c": 6.232, "beta": 108.53}, "sites": [["K", "1a", 0, 0, 0], ["K", "1e", 0.5, 0.5, 0], ["Cd", "1f", 0, 0.5, 0.5], ["Pd", "1g", 0.5, 0, 0.5], ["O", "2m", 0.2619, 0, 0.6818], ["O", "2n", 0.3081, 0.5, 0.322]], "relaxed_in": "r²SCAN", "starting_structure": "a calculated one from the Alexandria database"}, "ground_state": {"method": "r²SCAN", "program": "dft", "energy_above_hull_meV_per_atom": 25, "band_gap_eV": 0.4, "magnetic_order": "none"}, "notes_on_the_results": {"notes": ["Spin–orbit coupling doesn't change the gap in r²SCAN on this structure, and so is taken not to change HSE06's."]}, "run_times": {"this_property": ["HSE06 single point with band energies (8 atoms, 150 k-points, bands at 7 k-points): 17 s on 16 vCPUs (Intel Xeon).", "r²SCAN+SOC single point with band energies (8 atoms, 140 k-points, with a search for the band edges over many further k-points): 21 s on 16 vCPUs (Intel Xeon).", "Together these used 10 vCPU-minutes.", "Of these, the runs added for a study of the band edges with spin–orbit coupling (methods run: r²SCAN+SOC) used 5.6 vCPU-minutes.", "A calculation may also rest on runs that weren't added for it."]}}